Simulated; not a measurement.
{"formula": "YScO2Se", "space_group": "P2_1/m", "property": "effective masses", "method": {"name": "r²SCAN without spin–orbit coupling or phonons, as the bare bands' conductivity masses, averaged over each edge's carriers at 300 K", "program": "The DFT code and BoltzTraP2 26.3.1", "known_error": "In our tests against HSE06 with spin–orbit coupling, r²SCAN's mean masses were 8% off for the electrons of 12 semiconductors and 13% off for the holes of nine, which were mostly too light."}, "notes": ["A carrier's mass is the harmonic mean over directions.", "The distance to the next band is the least at one k-point, among the states within 0.1 eV of the edge.", "Coordinates of k are in the reciprocal axes of the conventional cell.", "The remaining notes are on the crystal's structure and ground state.", "The gap in r²SCAN is typically 20 to 30% too narrow, by our tests."], "structure": {"cell": {"a": 6.378, "b": 3.935, "c": 7.322, "beta": 110.66}, "sites": [["Y", "2e", 0.1879, 0.25, 0.4343], ["Sc", "2e", 0.1562, 0.25, 0.9269], ["O", "2e", 0.9691, 0.25, 0.1038], ["O", "2e", 0.9861, 0.25, 0.6333], ["Se", "2e", 0.5328, 0.25, 0.2551]], "relaxed_in": "r²SCAN", "starting_structure": "a calculated one from the Alexandria database"}, "values": {"electron_mass_mₑ": 0.8, "electron_masses_by_direction_mₑ": {"at 12° from c": 0.6, "at 12° from the normal to the bc plane": 0.95, "along b": 0.96}, "electron_density_of_states_mass_mₑ": 1.3, "effective_density_of_conduction_states_at_300_K_per_cm3": 3.7e+19, "conduction_bottom_at": "near k = (0.5, 0.45, −0.5)", "distance_to_the_next_conduction_band_eV": 0.0, "hole_mass_mₑ": 0.78, "hole_masses_by_direction_mₑ": {"along b": 0.31, "at 17° from the normal to the ab plane": 2.0, "at 17° from a": 11}, "hole_density_of_states_mass_mₑ": 1.9, "effective_density_of_valence_states_at_300_K_per_cm3": 6.4e+19, "valence_top_at": "Γ", "distance_to_the_next_valence_band_eV": 0.29}, "ground_state": {"method": "r²SCAN", "program": "dft", "energy_above_hull_meV_per_atom": 5, "magnetic_order": "none"}, "run_times": {"this_property": ["r²SCAN single point with band energies, 2 runs (10 atoms, 54 k-points): 8 s (bands at 1 k-point) and 17 s (bands at 98 k-points) on 4 vCPUs (AMD EPYC).", "r²SCAN single point with band energies, 4 runs (10 atoms, 54 k-points): from 7 s (bands at 320 k-points) to 16 s (bands at 291 k-points) on 16 vCPUs (AMD EPYC), summing to 41 s.", "BoltzTraP2, band interpolation and Boltzmann transport (10 atoms, 4 bands, 597 irreducible k-points): 7 s on 4 vCPUs (Intel Xeon).", "Together these used 13 vCPU-minutes."]}}